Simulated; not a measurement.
{"formula": "Gd8CrTe13Cl", "space_group": "Cmc2_1", "property": "relaxed structure and formation energy", "method": {"name": "r²SCAN+rVV10", "program": "dft"}, "notes": ["A learned potential took the relaxation's first steps, and DFT finished it. No distortion of lower symmetry was looked for, except any that an order of spins or orbitals brings, so the crystal may be unstable against one.", "The values with spin–orbit coupling rest on a further run, with no atom moved and the spins started along c. All the others leave it out.", "The hull is built from a list of measured and predicted phases of these elements, in the same method. Most of those were relaxed by a learned potential and then loosely by DFT, which in a few left the potential's cell as it was.", "In our tests the cohesive energies of 22 transition metals missed by 0.4 eV per atom on average, and a compound carries its elements' errors in proportion.", "A label such as Gd1 counts that element's sites, in the structure's order.", "Our list of phases has no other structure of this formula, so none was compared.", "r²SCAN+rVV10 can give a metal moments that are too large, or that the real one lacks, and can choose the wrong order."], "caution": "Some of these results are doubtful; see the notes after them.", "values": {"formation_energy_eV_per_atom": -1.592, "energy_above_hull_meV_per_atom": 0, "cohesive_energy_eV_per_atom": 4.72, "band_gap_eV": 0.0, "states_at_fermi_level_per_eV_per_atom": 0.03, "unenhanced_sommerfeld_coefficient_mJ_per_K2_per_mol_of_atoms": 0.07, "density_g_per_cm3": 7.51, "volume_Å3_per_atom": 28.87, "magnetic_order": "antiferromagnetic", "kind_of_order_is_decided_in_this_method": false, "net_moment_μB_per_formula_unit": 0.0, "formation_energy_with_spin_orbit_eV_per_atom": -1.585, "band_gap_with_spin_orbit_eV": 0.0, "states_at_fermi_level_with_spin_orbit_per_eV_per_atom": 0.05, "dimensions_of_bonding": 3, "is_polar": true, "nearest_neighbours_Å": {"Cr–Te": 2.69, "Gd–Cl": 2.81, "Gd–Te": 3.08}, "neighbours": {"Gd1 and Gd3": "7 Te at 3.13 to 3.31 Å and 1 Cl at 2.96 to 3.17 Å", "Gd2, Gd4, Gd5 and Gd7": "8 Te at 3.12 to 3.58 Å", "Gd6": "7 Te at 3.08 to 3.16 Å", "Gd8": "2 Cl at 2.81 Å (97° apart) and 6 Te at 3.20 to 3.28 Å", "Cr": "6 Te (1 at 2.69, 1 at 2.71 and 4 at 2.76 Å) [CrTe₆ octahedron, angles 81 to 99°]", "Te1, Te3 and Te13": "5 Gd at 3.19 to 3.37 Å", "Te2, Te7 and Te12": "5 Gd at 3.11 to 3.33 Å", "Te4 and Te6": "2 Cr at 2.76 Å (99° apart) and 3 Gd at 3.08 to 3.58 Å", "Te5 and Te9": "1 Cr at 2.69 to 2.71 Å and 4 Gd at 3.18 to 3.21 Å", "Te8 and Te10": "5 Gd at 3.12 to 3.21 Å and 1 Te at 3.48 Å", "Te11": "5 Gd (4 at 3.19 and 1 at 3.28 Å)", "Cl": "4 Gd (2 at 2.81, 1 at 2.96 and 1 at 3.17 Å)"}, "lowest_mixture_of_other_formulas": [{"formula": "Gd2Te3", "space_group": "Pnma", "share_of_atoms": 0.761, "formation_energy_eV_per_atom": -1.648, "structure_is_from": "the Materials Project"}, {"formula": "GdTeCl", "space_group": "P4/nmm", "share_of_atoms": 0.13, "formation_energy_eV_per_atom": -2.114, "structure_is_by_analogy": true}, {"formula": "Cr2Te3", "space_group": "P-31c", "share_of_atoms": 0.109, "formation_energy_eV_per_atom": -0.454, "structure_is_from": "the Materials Project"}], "energy_above_that_mixture_meV_per_atom": -13}, "measured": ["Measured at 153 K: a = 4.192 Å, b = 26.464 Å and c = 23.730 Å (Tougait and Ibers, Inorganic Chemistry, 2000; COD 4321711). The relaxed volume is 0.9% larger. In the measured cell, the relaxed fractional coordinates put every atom within 0.03 Å of its measured place.", "Measured: volume 28.62 Å³/atom (153 K, diffraction)."], "structure": {"cell": {"a": 4.202, "b": 26.545, "c": 23.813}, "sites": [["Gd", "4a", 0, 0.0183, 0], ["Gd", "4a", 0, 0.0524, 0.3336], ["Gd", "4a", 0, 0.1074, 0.1621], ["Gd", "4a", 0, 0.1479, 0.4953], ["Gd", "4a", 0, 0.275, 0.1826], ["Gd", "4a", 0, 0.307, 0.5097], ["Gd", "4a", 0, 0.368, 0.3427], ["Gd", "4a", 0, 0.4406, 0.1747], ["Cr", "4a", 0, 0.2911, 0.8369], ["Te", "4a", 0, 0.0624, 0.7771], ["Te", "4a", 0, 0.1309, 0.9407], ["Te", "4a", 0, 0.1438, 0.6366], ["Te", "4a", 0, 0.1733, 0.2733], ["Te", "4a", 0, 0.2027, 0.7799], ["Te", "4a", 0, 0.2437, 0.4011], ["Te", "4a", 0, 0.2745, 0.0426], ["Te", "4a", 0, 0.3044, 0.6426], ["Te", "4a", 0, 0.3771, 0.8971], ["Te", "4a", 0, 0.4144, 0.5631], ["Te", "4a", 0, 0.4342, 0.0371], ["Te", "4a", 0, 0.4494, 0.7363], ["Te", "4a", 0, 0.4819, 0.3993], ["Cl", "4a", 0, 0.0007, 0.6313]], "relaxed_in": "r²SCAN+rVV10", "before_relaxation": {"source": "a measured one from the Crystallography Open Database", "space_group": "Cmc2_1", "cell": {"a": 4.192, "b": 26.464, "c": 23.73}, "sites": [["Gd", "4a", 0, 0.0179, 0], ["Gd", "4a", 0, 0.0523, 0.3337], ["Gd", "4a", 0, 0.1074, 0.162], ["Gd", "4a", 0, 0.148, 0.4953], ["Gd", "4a", 0, 0.2751, 0.1824], ["Gd", "4a", 0, 0.3072, 0.5098], ["Gd", "4a", 0, 0.3679, 0.3428], ["Gd", "4a", 0, 0.4402, 0.1751], ["Cr", "4a", 0, 0.291, 0.8367], ["Te", "4a", 0, 0.0622, 0.7775], ["Te", "4a", 0, 0.1305, 0.941], ["Te", "4a", 0, 0.144, 0.6361], ["Te", "4a", 0, 0.173, 0.2732], ["Te", "4a", 0, 0.2025, 0.7797], ["Te", "4a", 0, 0.2443, 0.4007], ["Te", "4a", 0, 0.2744, 0.0429], ["Te", "4a", 0, 0.3044, 0.6426], ["Te", "4a", 0, 0.377, 0.8973], ["Te", "4a", 0, 0.4143, 0.5629], ["Te", "4a", 0, 0.4338, 0.0374], ["Te", "4a", 0, 0.4496, 0.7363], ["Te", "4a", 0, 0.4817, 0.3991], ["Cl", "4a", 0, 0.0004, 0.6302]]}}, "notes_on_the_results": {"notes": ["The states at the Fermi level are averaged over about 0.1 eV. Its bands overlap so little that this average may be what gives it most of them, so they and the Sommerfeld coefficient are only rough.", "Through its 6 to 8 Te and 0 to 2 Cl, each Gd shares faces with 2 to 5 Gd, edges with 4 to 10 Gd and 0 to 2 Cr, and corners with 4 to 7 Gd and 0 to 2 Cr. Through its 6 Te, Cr shares edges with 8 Gd and 2 Cr, and corners with 4 Gd.", "The formation energy is relative to ferromagnetic hcp Gd, antiferromagnetic bcc Cr, trigonal Te and Cl₂ molecules.", "The relaxed crystal is itself among the listed phases, and the Materials Project or the COD lists a sample in its space group.", "The magnetic order is undecided, since the lowest states are too close to rank with confidence.", "Any gap is under 0.05 eV, as the valence and conduction bands touch or nearly do. They are at most 0.01 eV apart.", "With spin–orbit coupling it has no gap, as the valence and conduction bands overlap by at least 0.14 eV.", "Its bands, in r²SCAN+rVV10, touch or overlap only slightly, and that functional can close a real gap."], "on_the_method": {"known_error": "On compounds with a large volume per atom in our tests, it missed measured formation enthalpies by 0.06 eV per atom and volumes by 1.7% on average. Its competing phases and elements may have used any of our builds. Put on one zero, their energies agreed within 0.13 meV per atom in nine of ten, but about one magnetic run in fifty ended in another state."}}, "run_times": {"relaxation_and_ground_state": ["The learned potential PET-OMat, first guess at the structure, which DFT may not use (46 atoms): 10 s on 4 vCPUs (Intel Xeon).", "r²SCAN+rVV10 single point, 60 runs (spin-polarised): from 71 s (46 atoms, 12 k-points) to 11 min (46 atoms, 96 k-points) on 16 vCPUs, summing to 5.3 h.", "r²SCAN+rVV10 relaxation (46 atoms, 40 k-points, spin-polarised, 4 steps): 6.1 min on 16 vCPUs (Intel Xeon).", "r²SCAN+rVV10 single point with band energies, 2 runs (46 atoms, 96 k-points, spin-polarised): 10 min (bands at 14 k-points) and 23 min (bands at 92 k-points) on 16 vCPUs (Intel Xeon).", "r²SCAN+rVV10 single point with density of states (46 atoms, 20 k-points, 160-point k-mesh for the density of states, spin-polarised): 24 min on 16 vCPUs (AMD EPYC).", "r²SCAN+rVV10+SOC single point with density of states (46 atoms, 20 k-points, 160-point k-mesh for the density of states): 17 min on 16 vCPUs (AMD EPYC).", "r²SCAN+rVV10+SOC single point with band energies (46 atoms, 20 k-points, bands at 11 k-points): 17 min on 16 vCPUs (Intel Xeon).", "Together these used 110 vCPU-hours."]}}